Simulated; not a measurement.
{"formula": "MgZr2Zn2", "space_group": "P4/mbm", "property": "optical response and colour of a metal", "method": {"name": "r²SCAN", "program": "dft", "known_error": "In our tests on 21 metals, its reflectance near 633 nm missed the measured one by 4 percentage points in the median, but by 19 to 28 in copper, TiN and AuAl₂, and in an earlier test by 38 in VN."}, "notes": ["The spectrum is that of independent particles, without local fields or spin–orbit coupling. The free electrons' damping isn't calculated, but taken as 0.1 eV. The transitions between bands are smeared by 0.1 eV, and their lifetimes, which would smooth peaks and dips, are left out.", "A reflectance is a flat surface's at normal incidence, and the colour is that of its mirror reflection in daylight. They and ε are means over polarisations. The film is free-standing and has that mean ε, and the sunlight is AM1.5G. The sphere is far smaller than the wavelength, and a value for a range is a mean over photon energy.", "The lowest plasmon is taken as the first energy at which ε₁ rises through zero with an ε₂ under 2, or under 5 if that zero is sharp. The strongest peak of energy loss can lie far higher. Over 8 eV ε₁ often grazes zero, so the plasmon can be many eV wide, and another zero could have counted. Its energy hasn't been tested against measurement."], "structure": {"cell": {"a": 7.404, "c": 3.498}, "sites": [["Mg", "2a", 0, 0, 0], ["Zr", "4h", 0.1733, 0.6733, 0.5], ["Zn", "4g", 0.376, 0.876, 0]], "relaxed_in": "r²SCAN", "starting_structure": "a calculated one from the Alexandria database"}, "values": {"unscreened_plasma_energy_of_free_electrons_eV": 2.56, "least_unscreened_plasma_energy_over_polarisations_eV": 2.49, "polarisation_of_plasmon_and_onset": "none, as they are those of the mean ε", "lowest_plasmon_eV": 14.58, "interband_onset_eV": null, "reflectance_percent": {"450 nm": 50, "550 nm": 56, "633 nm": 60, "650 nm": 60}, "permittivity_at_633_nm": {"ε1": -5.3, "ε2": 22}, "interband_ε2": {"0.5 eV": 46, "0.75 eV": 38, "1 eV": 35, "1.25 eV": 31, "1.5 eV": 30, "2 eV": 20, "3 eV": 9.9, "5 eV": 6.6}, "plasmonic_quality_−ε1/ε2_at_633_nm": 0.24, "colour_CIELAB": {"L*": 80, "a*": 1, "b*": 5, "C*": 5}, "sunlight_absorbed_by_an_opaque_piece_percent": 43, "daylight_through_a_10_nm_film_percent": 26, "width_of_hyperbolic_range_eV": 0.0, "absorption_of_a_small_sphere_in_water_um2_per_um3": {"400 to 700 nm": 19, "700 to 1350 nm": 4.4}, "mean_interband_ε2_from_800_to_2500_nm": 35}, "ground_state": {"method": "r²SCAN", "program": "dft", "energy_above_hull_meV_per_atom": 27, "magnetic_order": "none"}, "notes_on_the_results": {"notes": ["The free electrons' plasma energy is 2.56 eV (2.5 across c and 2.7 along c). The mean ε₁ first rises through zero at 0.38 eV, but with an ε₂ of 61 that is too damped to count as a plasmon. The lowest zero that is sharp, or has little loss, is the plasmon at 14.58 eV. By axis, the lowest plasmons are: none under 8 eV (a zero at 0.68 eV is too damped) across c and 3.88 eV (a zero at 0.37 eV is too damped) along c.", "Up to 8 eV, the mean ε₂ of the transitions between bands has a local peak of 10 at 6.7 eV. It is already over 1 at 0.3 eV, the lowest energy that is looked at, so no onset is given. A clear window, in which it stays under 1 just above the plasmon, is looked for only where the plasmon lies under 5 eV.", "Between 0.5 and 5 eV, a small sphere of it in water absorbs with its most prominent peak at 3.68 eV, where its cross-section for each volume is 59 μm² per μm³ and ε is −2.3 + 4.1i for the polarisation that absorbs most. The sphere's plasmon needs ε₁ near −3.5 and a small ε₂.", "From 5.66 eV to 6.23 eV, ε₁ is negative for one polarisation and positive for another, and that is the widest of several such stretches. But to count as hyperbolic it has to be larger in size than ε₂ in both, and no such range is 0.05 eV wide. Within that stretch it comes nearest at 5.99 eV, where ε is 1.7 + 7.4i across c and −1.7 + 7.2i along c."]}, "run_times": {"this_property": ["r²SCAN single point with independent-particle optics (10 atoms, 288 k-points, 72-point k-mesh for the optics, 136 bands, k·p interpolation between the k-points): 64 s on 4 vCPUs (AMD EPYC)."]}}